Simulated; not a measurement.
{"formula": "K2RuO3(OH)2", "space_group": "P2_12_12_1", "property": "effective masses", "method": {"name": "r²SCAN without spin–orbit coupling or phonons, as the bare bands' conductivity masses, averaged over each edge's carriers at 300 K", "program": "The DFT code and BoltzTraP2 26.3.1", "known_error": "We have no test on magnets or on bands as narrow as its electrons' and holes', whose masses depend strongly on the functional, and whose real carriers often hop as small polarons."}, "notes": ["A carrier's mass is the harmonic mean over directions.", "The distance to the next band is the least at one k-point, among the states within 0.1 eV of the edge.", "The moments are held in their order, which a real crystal may have lost at 300 K. Another order, even of nearly the same energy, can halve or double a heavy mass.", "Values are capped at 50 mₑ. A heavier mass is only rough, and the interpolation's noise can make it far too light.", "Coordinates of k are in the reciprocal axes of the conventional cell.", "The remaining notes are on the crystal's structure and ground state.", "r²SCAN can choose the wrong magnetic order, or give one to a crystal that really has none."], "caution": "Some of these results are doubtful; see the notes after them.", "values": {"electron_mass_mₑ": "over 50", "electron_masses_by_direction_mₑ": {"along b": "over 50", "along c": "over 50", "along a": "over 50"}, "electron_density_of_states_mass_mₑ": 26, "effective_density_of_conduction_states_at_300_K_per_cm3": 3.3e+21, "conduction_bottom_at": "zone-boundary point k = (0, 0, 0.5)", "distance_to_the_next_conduction_band_of_its_spin_eV": 0.0, "hole_mass_mₑ": "over 50", "hole_masses_by_direction_mₑ": {"along b": 20, "along c": "over 50", "along a": "over 50"}, "hole_density_of_states_mass_mₑ": 18, "effective_density_of_valence_states_at_300_K_per_cm3": 1.9e+21, "valence_top_at": "zone-boundary point k = (0.5, 0, 0)", "distance_to_the_next_valence_band_of_its_spin_eV": 0.0}, "structure": {"cell": {"a": 6.733, "b": 7.957, "c": 10.454}, "sites": [["K", "4a", 0.0386, 0.2395, 0.1895], ["K", "4a", 0.1328, 0.896, 0.9576], ["Ru", "4a", 0.0933, 0.4372, 0.8803], ["O", "4a", 0.0212, 0.5399, 0.0509], ["O", "4a", 0.1351, 0.238, 0.9442], ["O", "4a", 0.1453, 0.9896, 0.6778], ["O", "4a", 0.1728, 0.3431, 0.7057], ["O", "4a", 0.2024, 0.4253, 0.3705], ["H", "4a", 0.1434, 0.5736, 0.0949], ["H", "4a", 0.1514, 0.222, 0.7079]], "relaxed_in": "r²SCAN", "starting_structure": "a measured one from the Crystallography Open Database"}, "ground_state": {"method": "r²SCAN", "program": "dft", "energy_above_hull_meV_per_atom": 0, "magnetic_order": "antiferromagnetic"}, "notes_on_the_results": {"notes": ["Electrons, whose edge lies at the zone-boundary point k = (0, 0, 0.5): 87 mₑ along b, 89 along c and 250 along a, with a harmonic mean of 110. Their density-of-states mass, with all bands and valleys, is 25.7 mₑ. At the edge's own wavevector, the next band of its spin lies 0.03 eV higher. Among the states within 0.1 eV of the edge, that vertical distance falls to zero.", "Holes, whose edge lies at the zone-boundary point k = (0.5, 0, 0): 20.5 mₑ along b, 230 along c and 500 along a, with a harmonic mean of 54. Their density-of-states mass, with all bands and valleys, is 17.9 mₑ. At the edge's own wavevector, the next band of its spin lies 0.10 eV lower. Among the states within 0.1 eV of the edge, that vertical distance falls to zero.", "The gap of these bands, 1.57 eV, is well under HSE06's, 3.04, so their edges may be other states than the real ones, or have other shapes.", "The remaining notes are on the crystal's structure and ground state.", "Without a U, the gap in r²SCAN of a compound with moments on an open d shell can be several times too narrow.", "The ground state leaves out spin–orbit coupling, which is strong on Ru, and can change or remove the moments, and with them the order and any gap."]}, "run_times": {"this_property": ["r²SCAN single point with band energies, 5 runs (40 atoms, 72 k-points, spin-polarised): from 52 s (bands at 2 k-points) to 4.2 min (bands at 320 k-points) on 16 vCPUs (AMD EPYC), summing to 13 min.", "BoltzTraP2, band interpolation and Boltzmann transport (40 atoms, 16 bands, 77 irreducible k-points): 3 s on 4 vCPUs (AMD EPYC).", "Together these used 3.5 vCPU-hours."]}}